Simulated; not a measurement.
{"formula": "Pd4AgAu", "space_group": "Cmmm", "property": "plasma frequency and Fermi velocity", "method": {"name": "r²SCAN", "program": "The DFT code and BoltzTraP2 26.3.1", "known_error": "In our tests on 28 metals, its plasma frequencies missed the measured ones by 13% in the median and were mostly too high, most of all in the magnets Fe and FeSn, at 1.7 and 2.6 times the measured."}, "notes": ["BoltzTraP2 interpolated the bands from 2412 irreducible k-points. The sums over the Fermi surface are at 300 K, without spin–orbit coupling. The plasma frequency is Drude's, unscreened. All electrons are taken to have one mean free path λ, which isn't calculated. Correlations that make electrons heavier are left out."], "values": {"plasma_frequency_eV": 5.15, "rms_fermi_velocity_1e5_m_per_s": 4.04, "resistivity_times_mean_free_path_1e-16_ohm_m2": 9.54, "lowest_plasma_frequency_eV": 4.78, "highest_plasma_frequency_eV": 5.34, "resistivity_times_mean_free_path_along_best_axis_1e-16_ohm_m2": 8.53, "resistivity_times_mean_free_path_along_worst_axis_1e-16_ohm_m2": 11.6}, "structure": {"cell": {"a": 3.948, "b": 12.048, "c": 3.959}, "sites": [["Pd", "4i", 0, 0.331, 0], ["Pd", "4j", 0, 0.1697, 0.5], ["Ag", "2a", 0, 0, 0], ["Au", "2c", 0.5, 0, 0.5]], "relaxed_in": "r²SCAN", "starting_structure": "a calculated one from the Alexandria database"}, "ground_state": {"method": "r²SCAN", "program": "dft", "energy_above_hull_meV_per_atom": 14, "magnetic_order": "none"}, "notes_on_the_results": {"notes": ["The plasma frequency is 5.34 eV along a, 5.32 along c and 4.78 along b, with a root mean square of 5.15. On their own k-mesh, these sums have 0.98 states per eV and atom at the Fermi level.", "The resistivity times λ is 8.53 × 10⁻¹⁶ Ω m² along a, 9.00 along c and 11.6 along b, with a harmonic mean of 9.54."]}, "run_times": {"this_property": ["r²SCAN single point with band energies, 4 runs (6 atoms, 480 k-points): from 11 s (bands at 136 k-points) to 28 s (bands at 320 k-points) on 4 vCPUs (AMD EPYC), summing to 86 s.", "r²SCAN single point with band energies, 4 runs (6 atoms, 480 k-points): from 9 s (bands at 342 k-points) to 15 s (bands at 1,206 k-points) on 16 vCPUs (AMD EPYC), summing to 48 s.", "BoltzTraP2, band interpolation and Boltzmann transport, 4 runs (6 atoms, 8 bands): from 15 s (342 irreducible k-points) to 60 s (2,412 irreducible k-points) on 4 vCPUs (AMD EPYC), summing to 1.9 min.", "Together these used 26 vCPU-minutes."]}}